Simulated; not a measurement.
{"formula": "C6H3ONCl4", "space_group": "P-1", "property": "effective masses", "method": {"name": "r²SCAN+rVV10 without spin–orbit coupling or phonons, as the bare bands' conductivity masses, averaged over each edge's carriers at 300 K", "program": "The DFT code and BoltzTraP2 26.3.1"}, "notes": ["A carrier's mass is the harmonic mean over directions.", "The distance to the next band is the least at one k-point, among the states within 0.1 eV of the edge.", "Values are capped at 50 mₑ. A heavier mass is only rough, and the interpolation's noise can make it far too light.", "Coordinates of k are in the reciprocal axes of the conventional cell.", "The remaining notes are on the crystal's structure and ground state.", "In a crystal of molecules, the gap in r²SCAN+rVV10 was typically 35 to 45% narrower than by G₀W₀ in our tests."], "structure": {"cell": {"a": 6.058, "b": 8.427, "c": 9.099, "alpha": 91.36, "beta": 106.98, "gamma": 96.35}, "sites": [["C", "2i", 0.0091, 0.1028, 0.2485], ["C", "2i", 0.091, 0.9561, 0.2845], ["C", "2i", 0.1116, 0.1711, 0.1423], ["C", "2i", 0.2437, 0.9364, 0.1977], ["C", "2i", 0.3899, 0.6652, 0.2773], ["C", "2i", 0.3797, 0.8137, 0.1774], ["H", "2i", 0.0448, 0.8751, 0.3635], ["H", "2i", 0.0927, 0.2832, 0.0883], ["H", "2i", 0.3516, 0.0886, 0.0417], ["O", "2i", 0.4949, 0.8219, 0.0869], ["N", "2i", 0.2509, 0.0695, 0.1134], ["Cl", "2i", 0.1076, 0.5798, 0.277], ["Cl", "2i", 0.1862, 0.8137, 0.6798], ["Cl", "2i", 0.4376, 0.2656, 0.5326], ["Cl", "2i", 0.476, 0.4825, 0.7938]], "relaxed_in": "r²SCAN+rVV10", "starting_structure": "a measured one from the Crystallography Open Database"}, "values": {"electron_mass_mₑ": 3.8, "electron_masses_by_direction_mₑ": {"at 17° from the normal to the ab plane": 2.1, "at 17° from a": 3.2, "at 2° from the normal to the ac plane": "over 50"}, "electron_density_of_states_mass_mₑ": 4.5, "effective_density_of_conduction_states_at_300_K_per_cm3": 2.4e+20, "conduction_bottom_at": "zone-boundary point k = (−0.5, 0.5, 0.5)", "distance_to_the_next_conduction_band_eV": 0.2, "hole_mass_mₑ": 5.2, "hole_masses_by_direction_mₑ": {"at 3° from a": 2.1, "at 3° from the normal to the ab plane": 11, "at 2° from the normal to the ac plane": "over 50"}, "hole_density_of_states_mass_mₑ": 6.0, "effective_density_of_valence_states_at_300_K_per_cm3": 3.7e+20, "valence_top_at": "zone-boundary point k = (0, 0.5, 0)", "distance_to_the_next_valence_band_eV": 0.41}, "ground_state": {"method": "r²SCAN+rVV10", "program": "dft", "energy_above_hull_meV_per_atom": 235, "magnetic_order": "none"}, "notes_on_the_results": {"notes": ["Electrons, whose edge lies at the zone-boundary point k = (−0.5, 0.5, 0.5): 2.13 mₑ at 17° from the normal to the ab plane, 3.18 at 17° from a and 96 at 2° from the normal to the ac plane, with a harmonic mean of 3.78. Their density-of-states mass, with all bands and valleys, is 4.52 mₑ. At the edge's own wavevector, the next band lies 0.38 eV higher. Among the states within 0.1 eV of the edge, that vertical distance falls to about 0.20 eV.", "Holes, whose edge lies at the zone-boundary point k = (0, 0.5, 0): 2.07 mₑ at 3° from a, 10.7 at 3° from the normal to the ab plane and 200 at 2° from the normal to the ac plane, with a harmonic mean of 5.16. Their density-of-states mass, with all bands and valleys, is 6.04 mₑ. At the edge's own wavevector, the next band lies 0.50 eV lower. Among the states within 0.1 eV of the edge, that vertical distance falls to about 0.41 eV."], "on_the_method": {"known_error": "We have no test on crystals of molecules or on bands as narrow as its electrons' and holes', whose masses depend strongly on the functional, and whose real carriers often hop as small polarons."}}, "run_times": {"this_property": ["r²SCAN+rVV10 single point with band energies, 4 runs (30 atoms, 24 k-points): from 14 s (bands at 74 k-points) to 34 s (bands at 309 k-points) on 16 vCPUs (Intel Xeon), summing to 91 s.", "BoltzTraP2, band interpolation and Boltzmann transport (30 atoms, 4 bands, 343 irreducible k-points): 2 s on 4 vCPUs (Intel Xeon).", "Together these used 24 vCPU-minutes."]}}